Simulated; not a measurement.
{"formula": "Sn4SbSe7", "space_group": "Cm", "property": "electric field gradients and quadrupole couplings", "method": {"name": "r²SCAN+rVV10", "program": "dft", "known_error": "In our tests on 74 crystals, 83 quadrupole couplings of various elements lay typically 10% from the measured ones, and within 25% four times in five, though small ones can be far off."}, "notes": ["The gradients are for atoms at rest. Vzz is the tensor's principal value of largest size. A coupling is the size of eQVzz/h, for the isotope's tabulated quadrupole moment Q (Stone, IAEA, INDC(NDS)-0833, 2021). A site's number counts its element's sites in the structure's order.", "Spin–orbit coupling is left out, which can move the gradients at and beside Sn and Sb. In our tests it moved some heavy elements' by next to nothing, and Bi's in Bi₂Se₃ by over half."], "structure": {"cell": {"a": 12.945, "b": 4.109, "c": 12.549, "beta": 104.38}, "sites": [["Sn", "2a", 0, 0, 0], ["Sn", "2a", 0.1109, 0, 0.4336], ["Sn", "2a", 0.3367, 0, 0.1902], ["Sn", "2a", 0.6714, 0, 0.8301], ["Sb", "2a", 0.8621, 0, 0.5622], ["Se", "2a", 0.0173, 0, 0.7934], ["Se", "2a", 0.2543, 0, 0.6376], ["Se", "2a", 0.3507, 0, 0.9676], ["Se", "2a", 0.4833, 0, 0.4808], ["Se", "2a", 0.6491, 0, 0.0457], ["Se", "2a", 0.725, 0, 0.3643], ["Se", "2a", 0.9886, 0, 0.2122]], "relaxed_in": "r²SCAN+rVV10", "starting_structure": "a calculated one from the Alexandria database"}, "values": {"sites": {"Sn1": {"Vzz_1e21_V_per_m2": -4.56, "asymmetry": 0.43}, "Sn2": {"Vzz_1e21_V_per_m2": 2.78, "asymmetry": 0.15}, "Sn3": {"Vzz_1e21_V_per_m2": -9.81, "asymmetry": 0.55}, "Sn4": {"Vzz_1e21_V_per_m2": -10.3, "asymmetry": 0.23}, "Sb": {"Vzz_1e21_V_per_m2": -6.57, "asymmetry": 0.18, "Vzz_axis": "at 46° to its shortest bond (to Se)", "isotope": "121Sb", "quadrupole_coupling_size_MHz": 86.2, "highest_NQR_line_MHz": 25.7}, "Se1": {"Vzz_1e21_V_per_m2": 13.1, "asymmetry": 0.09}, "Se2": {"Vzz_1e21_V_per_m2": 9.09, "asymmetry": 0.44}, "Se3": {"Vzz_1e21_V_per_m2": 11.5, "asymmetry": 0.66}, "Se4": {"Vzz_1e21_V_per_m2": -29.6, "asymmetry": 0.61}, "Se5": {"Vzz_1e21_V_per_m2": 10.3, "asymmetry": 0.6}, "Se6": {"Vzz_1e21_V_per_m2": -11.3, "asymmetry": 0.35}, "Se7": {"Vzz_1e21_V_per_m2": 14.5, "asymmetry": 0.03}}}, "ground_state": {"method": "r²SCAN+rVV10", "program": "dft", "energy_above_hull_meV_per_atom": 39, "magnetic_order": "none"}, "notes_on_the_results": {"notes": ["By Löwdin's projections, Sb's p orbital along the axis of Vzz holds 0.87 electrons, and the two across it 0.81 each on average. These counts move charge from anions to cations, so they compare only between sites with like neighbours, and to about 0.03 electron. In our tests an imbalance of under 0.2 electron followed the gradient poorly.", "At Sn1, Sn2, Sn3, Sn4, Se1, Se2, Se3, Se4, Se5, Se6 and Se7, a coarser mesh of k-points may change the gradient by up to a quarter, or by 0.04 × 10²¹ V/m² where it is small."]}, "run_times": {"this_property": ["r²SCAN+rVV10 single point with electric field gradients, 2 runs (12 atoms): 3.7 min (288 k-points) and 4.3 min (576 k-points) on 4 vCPUs (Intel Xeon).", "r²SCAN+rVV10 single point (12 atoms, 288 k-points): 51 s on 16 vCPUs (Intel Xeon).", "Together these used 46 vCPU-minutes."]}}